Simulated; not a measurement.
{"formula": "AgAu6Sn2", "space_group": "C2/m", "property": "Mössbauer parameters", "of": {"nucleus": "119Sn"}, "method": {"name": "r²SCAN", "program": "dft", "known_error": "In our tests its isomer shifts missed 27 measured ones by 0.12 mm/s on average, and its splittings were typically a quarter off, and too large for tin(II)."}, "notes": ["The parameters are for atoms at rest. Velocities are for the γ ray of 23.87 keV. The splitting has the sign of eQVzz, for the excited level's tabulated quadrupole moment Q of −132 mb (Stone, IAEA, INDC(NDS)-0833, 2021).", "The isomer shift is against CaSnO₃ or SnO₂, from the density at the nucleus by a straight line that is fitted to the measured shifts of 27 sites. How well it ranks similar crystals hasn't been tested.", "Spin–orbit coupling is left out, which can move the gradients at and beside Au and Sn. In our tests it moved some heavy elements' by next to nothing, and Bi's in Bi₂Se₃ by over half."], "values": {"sites": {"Sn": {"isomer_shift_mm_per_s": 2.5, "quadrupole_splitting_mm_per_s": -1.03, "Vzz_1e21_V_per_m2": 12.1, "asymmetry": 0.37, "Vzz_axis": "along b"}}}, "structure": {"cell": {"a": 9.541, "b": 7.735, "c": 4.998, "beta": 102.69}, "sites": [["Ag", "2a", 0, 0, 0], ["Au", "4i", 0.1539, 0, 0.5794], ["Au", "8j", 0.081, 0.3097, 0.29], ["Sn", "4i", 0.3173, 0, 0.1484]], "relaxed_in": "r²SCAN", "starting_structure": "a calculated one from the Alexandria database"}, "ground_state": {"method": "r²SCAN", "program": "dft", "energy_above_hull_meV_per_atom": 118, "magnetic_order": "none"}, "notes_on_the_results": {"notes": ["By Löwdin's projections, Sn's valence shell holds 1.75 s and 2.76 p electrons, of which the p orbital along the axis of Vzz holds 0.82 electrons, and the two across it 0.97 each on average. These counts move charge from anions to cations, so they compare only between sites with like neighbours, and to about 0.03 electron. In our tests an imbalance of under 0.2 electron followed the gradient poorly. In a few test crystals an s electron was worth about +3.6 mm/s of shift, and a p electron −0.4."]}, "run_times": {"this_property": ["r²SCAN single point with electric field gradients, 2 runs (9 atoms): 35 s (1,176 k-points) and 46 s (2,548 k-points) on 16 vCPUs (Intel Xeon).", "r²SCAN single point (9 atoms, 490 k-points): 20 s on 16 vCPUs (Intel Xeon).", "Together these used 27 vCPU-minutes."]}}